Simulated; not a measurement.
{"material": "P6₃/mmc Cr₂AlC(0001) on P6₃/mcm Ti₅Si₃(0001)", "family": "joints between two conductors", "design": {"substrate": "Ti5Si3", "film": "Cr2AlC", "fit": 1}, "method": "One abrupt interface between two stoichiometric slabs in vacuum, at 0 K, with the film strained to the substrate. Indices are on the axes of each space group's standard setting. Each crystal was relaxed beforehand in r²SCAN+rVV10 in VASP. The learned potential PET-MAD ranked its faces and endings, and with D3 chose the arrangement, and but for magnetic metals and some other magnets set the film's thinning and inner displacements and each slab's far face, which DFT holds as they are. r²SCAN+rVV10 in our DFT code (PAW, 480 eV, dipole correction) relaxed up to 6 Å on each side of the interface, and the same atoms of each slab alone, for up to three pairs of endings. The values are those of the pair with the highest work of separation less the cost of its two cuts, which is the potential's less what the bare slabs gain in DFT.", "check_against_measurements": {"summary": "The works were compared with published values for 30 pairs. The 6 pairs of solid elements, whose values rest on estimated surface energies, were 0.27 J/m² off (root mean square), but the 24 of a metal on a carbide, nitride or boride, mostly measured as liquid drops and then raised by 28% (the median by which the solid metals' calculated surface energies exceed their liquids' measured surface tensions), were 1.3 J/m² too high on average, and their differences hardly beat predicting none (1.15 against 1.26 J/m²). The work functions of 41 faces, nearly all of elements, were 0.31 eV off, and 0.11 eV too low on average. Works between other compounds, and the distance, are unchecked. About a fifth of the library was added after this comparison: most of its magnets, ordered alloys and semimetals, every crystal of over 24 atoms, and those with Pr, Nd or a noble gas.", "properties": {"work of separation": {"bar": "missed, with an error in a change of 1.18 J/m², against a bar of 0.45 and 1.44 for predicting no change", "least_change_taken_as_resolved": "1.45 J/m²"}, "contact potential": {"bar": "missed, with an error in a change of 0.41 eV, against a bar of 0.30 and 0.82 for predicting no change", "least_change_taken_as_resolved": "0.45 eV"}}}, "warnings": ["Nothing tests whether the two crystals would react, or whether this interface could be grown. Other faces, endings or oxygen contents can give very different values."], "substrate": {"formula": "Ti5Si3", "space_group": "P6_3/mcm", "lattice_lengths_A": [7.44, 7.44, 5.104], "face": "(0001)", "cells_in_the_ending": 1, "outer_planes_before_relaxing": "Ti₃Si₃, Ti₂ at 1.3 Å, Ti₃Si₃ at 2.6 Å", "bare_work_function_eV": 4.41}, "film": {"formula": "Cr2AlC", "space_group": "P6_3/mmc", "lattice_lengths_A": [2.824, 2.824, 12.603], "face": "(0001)", "cells_in_the_ending": 1, "outer_planes_before_relaxing": "Cr, C at 1.1 Å, Cr at 2.1 Å", "note": "The lattice lengths are the unstrained crystal's, and the bare levels the strained film's.", "bare_work_function_eV": 4.73}, "fit": "7 cells of Cr₂AlC(0001) on 1 of Ti₅Si₃(0001), with [5-4-10] along [11-20], in 47.9 Å² and 96 atoms; the film is strained by −0.4% and −0.4% in the plane and +0.1% along its normal", "values": {"work_of_separation_J_per_m2": 5.08, "shortest_distance_across_A": 2.41, "contact_potential_eV": 0.32}, "standard_errors": {}, "definitions": {"work_of_separation_J_per_m2": "The energy to part the interface into two relaxed slabs, with the film still strained.", "shortest_distance_across_A": "The shortest distance between an atom of the substrate and one of the film.", "contact_potential_eV": "The film's work function less the substrate's, on the bare faces that join."}, "search": ["the learned potential PET-MAD, with D3's dispersion, relaxed 128 placings of 6 pairs of endings, and has a work of separation of 5.16 J/m² for this one", "Ti₅Si₃ ends, before relaxing and in one cell of its face, in Ti₃Si₃, Ti₂ at 1.3 Å, Ti₃Si₃ at 2.6 Å", "Cr₂AlC ends, before relaxing and in one cell of its face, in Cr, C at 1.1 Å, Cr at 2.1 Å"], "other_endings": ["in the same DFT with Ti₅Si₃ ending in Ti, Ti₃Si₃ at 1.3 Å, Ti₂ at 2.6 Å, which ranks 0.90 J/m² behind: contact potential +1.48 eV and work of separation 4.23 J/m² (its joined cell's furthest atom, of Ti, moved 0.54 Å)", "in the same DFT with Ti₅Si₃ ending in Ti₂, Ti₃Si₃ at 1.3 Å, Ti₂ at 2.6 Å, which ranks 1.19 J/m² behind: contact potential +1.82 eV and work of separation 3.90 J/m² (its joined cell's furthest atom, of Cr, moved 0.49 Å)"], "bonding": "shortest distance across 2.41 Å (Cr–Si, the film's atom first); contacts within 1.17 times their covalent radii and 0.7 Å of both atoms' shortest: Cr–Si 18.8 per nm² at 2.41–2.73 Å, Cr–Ti 20.9 per nm² at 2.58–2.92 Å", "structure": {"cell_A": [[7.44, 0.0, 0.0], [-3.72, 6.443, 0.0], [0.0, 0.0, 38.4]], "symbols": "Ti Ti Ti Ti Ti Si Si Si Ti Ti Ti Ti Ti Si Si Si Ti Ti Ti Ti Ti Si Si Si Ti Ti Ti Ti Ti Si Si Si Ti Ti Ti Ti Ti Si Si Si Al Cr C Cr Al Cr C Cr Al Cr C Cr Al Cr C Cr Al Cr C Cr Al Cr C Cr Al Cr C Cr Al Cr C Cr Al Cr C Cr Al Cr C Cr Al Cr C Cr Al Cr C Cr Al Cr C Cr Al Cr C Cr", "substrate_atoms": 40, "positions_from_the_learned_potential_A": [[3.72, 2.15, 7.16], [-0.0, 4.29, 7.16], [-2.8, 4.85, 8.58], [5.59, 0.0, 8.58], [0.92, 1.6, 8.58], [5.97, 2.55, 8.34], [2.94, 0.0, 8.34], [2.25, 3.9, 8.34], [-0.0, 4.3, 9.66], [3.72, 2.15, 9.66], [6.51, 1.61, 10.96], [-1.86, 6.44, 10.96], [2.79, 4.83, 10.96], [5.18, 3.91, 11.0], [0.8, 6.44, 11.0], [1.46, 2.53, 11.0], [3.72, 2.15, 12.24], [-0.0, 4.29, 12.24], [4.65, 4.83, 13.51], [1.86, 6.44, 13.51], [0.93, 1.61, 13.51], [-1.46, 2.53, 13.51], [-0.8, 6.44, 13.51], [2.26, 3.92, 13.51], [0.0, 4.3, 14.81], [3.72, 2.15, 14.78], [6.5, 1.61, 16.06], [1.86, 0.01, 16.06], [2.8, 4.82, 16.06], [-2.24, 3.91, 16.04], [0.78, 6.43, 16.04], [1.46, 2.55, 16.04], [3.72, 2.15, 17.32], [-0.0, 4.29, 17.56], [4.62, 4.87, 18.43], [5.63, 0.01, 18.43], [0.91, 1.56, 18.43], [5.91, 2.52, 18.59], [2.95, 0.07, 18.59], [2.31, 3.86, 18.59], [2.66, 3.37, 31.24], [3.72, 2.14, 29.06], [4.25, 3.67, 28.0], [2.66, 3.37, 26.91], [3.72, 2.14, 24.81], [2.69, 3.34, 22.66], [4.25, 3.64, 21.53], [3.72, 2.15, 20.13], [3.19, 0.61, 31.24], [0.53, 5.82, 29.06], [4.79, 0.91, 28.0], [3.19, 0.61, 26.91], [0.53, 5.84, 24.82], [3.21, 0.65, 22.66], [4.75, 0.95, 21.53], [0.52, 5.79, 20.56], [0.54, 1.53, 31.24], [1.6, 0.3, 29.06], [2.13, 1.83, 28.0], [0.53, 1.53, 26.91], [1.6, 0.3, 24.81], [0.58, 1.55, 22.71], [2.16, 1.86, 21.53], [1.58, 0.28, 20.59], [0.0, 4.29, 31.24], [1.07, 3.06, 29.06], [1.6, 4.59, 28.0], [0.0, 4.29, 26.91], [1.08, 3.06, 24.82], [0.0, 4.3, 22.76], [1.59, 4.61, 21.68], [1.03, 3.1, 20.56], [-2.65, 5.21, 31.24], [-1.59, 3.98, 29.06], [-1.06, 5.52, 28.0], [-2.65, 5.21, 26.91], [-1.6, 3.97, 24.82], [-2.67, 5.17, 22.71], [-1.06, 5.52, 21.68], [-1.55, 4.0, 20.56], [2.13, 6.13, 31.24], [3.19, 4.9, 29.06], [3.72, 6.44, 28.0], [2.13, 6.13, 26.91], [3.18, 4.9, 24.81], [2.09, 6.17, 22.71], [0.0, 0.0, 21.69], [3.17, 4.93, 20.59], [5.32, 2.45, 31.24], [6.38, 1.22, 29.06], [-0.53, 2.75, 28.0], [5.32, 2.45, 26.91], [6.38, 1.23, 24.81], [5.27, 2.45, 22.66], [-0.52, 2.76, 21.68], [6.41, 1.23, 20.59]], "relaxed_positions_A": [[3.72, 2.15, 7.16], [-0.0, 4.29, 7.16], [-2.8, 4.85, 8.58], [5.59, 0.0, 8.58], [0.92, 1.6, 8.58], [5.97, 2.55, 8.34], [2.94, 0.0, 8.34], [2.25, 3.9, 8.34], [-0.0, 4.3, 9.66], [3.72, 2.15, 9.66], [6.51, 1.61, 10.96], [-1.86, 6.44, 10.96], [2.79, 4.83, 10.96], [5.18, 3.91, 11.0], [0.8, 6.44, 11.0], [1.46, 2.53, 11.0], [3.72, 2.15, 12.24], [-0.0, 4.29, 12.24], [4.65, 4.83, 13.51], [1.86, 6.44, 13.51], [0.93, 1.61, 13.51], [-1.46, 2.53, 13.51], [-0.8, 6.44, 13.51], [2.26, 3.92, 13.51], [0.0, 4.3, 14.82], [3.72, 2.15, 14.79], [6.5, 1.61, 16.08], [1.86, 0.01, 16.08], [2.8, 4.82, 16.08], [-2.23, 3.91, 16.05], [0.78, 6.42, 16.05], [1.45, 2.56, 16.05], [3.72, 2.15, 17.33], [0.0, 4.3, 17.62], [4.64, 4.85, 18.46], [5.6, 0.0, 18.46], [0.92, 1.59, 18.46], [5.9, 2.5, 18.62], [2.94, 0.08, 18.62], [2.32, 3.86, 18.62], [2.66, 3.38, 31.19], [3.72, 2.15, 29.01], [4.25, 3.68, 27.95], [2.66, 3.38, 26.86], [3.72, 2.15, 24.77], [2.68, 3.34, 22.66], [4.25, 3.65, 21.54], [3.72, 2.14, 20.22], [3.19, 0.62, 31.19], [0.53, 5.83, 29.01], [4.78, 0.92, 27.95], [3.19, 0.61, 26.86], [0.52, 5.85, 24.78], [3.2, 0.65, 22.66], [4.76, 0.93, 21.54], [0.52, 5.79, 20.56], [0.53, 1.54, 31.19], [1.59, 0.31, 29.01], [2.12, 1.84, 27.95], [0.53, 1.53, 26.86], [1.6, 0.3, 24.77], [0.56, 1.54, 22.7], [2.15, 1.85, 21.54], [1.58, 0.28, 20.6], [-0.0, 4.3, 31.19], [1.06, 3.07, 29.01], [1.59, 4.6, 27.95], [-0.0, 4.3, 26.86], [1.09, 3.07, 24.78], [0.0, 4.29, 22.73], [1.59, 4.6, 21.67], [1.04, 3.09, 20.56], [-2.66, 5.22, 31.19], [-1.6, 3.99, 29.01], [-1.06, 5.52, 27.95], [-2.66, 5.22, 26.86], [-1.61, 3.97, 24.78], [-2.66, 5.19, 22.7], [-1.06, 5.52, 21.67], [-1.56, 4.0, 20.56], [2.13, 6.14, 31.19], [3.19, 4.91, 29.01], [3.72, 6.44, 27.95], [2.12, 6.14, 26.86], [3.18, 4.9, 24.77], [2.1, 6.15, 22.7], [0.0, -0.0, 21.67], [3.18, 4.93, 20.6], [5.31, 2.46, 31.19], [6.38, 1.23, 29.01], [-0.53, 2.76, 27.95], [5.31, 2.45, 26.86], [6.38, 1.24, 24.77], [5.28, 2.45, 22.66], [-0.53, 2.76, 21.67], [6.41, 1.23, 20.6]], "largest_force_eV_per_A": 0.066}, "run_times": ["structure search with the learned potential PET-MAD and D3 (96 atoms): 281 s on 16 vCPUs (AMD EPYC).", "r²SCAN+rVV10 relaxation of a slab in our DFT code, 7 runs (40 to 96 atoms): 51 to 900 s each on 16 vCPUs (AMD EPYC, Intel Xeon).", "r²SCAN+rVV10 single point of a slab in our DFT code, 7 runs (40 to 96 atoms): 40 to 298 s each on 16 vCPUs (AMD EPYC, Intel Xeon)."]}